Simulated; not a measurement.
{"material": "amorphous Si₀.₉Zn₀.₁O₁.₉ on monolayer MoS₂", "family": "amorphous insulators on monolayer channels", "design": {"channel": "MoS2", "host": "Si", "guest": "Zn", "share": 0.1, "nitrogen": 0}, "what": "one periodic stack of amorphous Si₀.₉Zn₀.₁O₁.₉ and monolayer MoS₂, with two interfaces", "formula": "Mo12Zn4H8O88S24Si40", "method": "A stack is periodic, with one perfect trigonal prismatic sheet of 12 formula units between the two faces of a film of the insulator. The film was melted and quenched alone by the learned potential PET-MAD, with every mass set to 25 u, and four hydrogens on each face, which extra anions balance (two H₂O in an oxide). Restraints kept it within 21 Å, the anions apart, and each hydrogen on an anion near its face. That potential, with D3's dispersion, laid the sheet on the film and set the stack's height. Then r²SCAN+rVV10 relaxed its atoms for up to about eight steps at Γ, and r²SCAN at one other k-point lined up the sheet and the film's middle by the potentials at their atoms. The insulator's edges are medians over 6 cells of the glass alone, which PET-MAD quenched and r²SCAN relaxed. They are from PBE0 with 1/ε∞ of exact exchange, in one snapshot of PET-MAD's zero-point and 300 K vibrations. The sheet is cut from the 2H crystal, as r²SCAN+rVV10 relaxes that. Its edges are the free sheet's in HSE06, each moved as spin–orbit coupling moves r²SCAN's. The code is our DFT code, but for the crystal, the spin–orbit shifts and the glass's ε∞, which are VASP's.", "check_against_measurements": {"summary": "This method failed its check, against 20 barriers for holes by photoemission on MoS₂ and WS₂ of one or more layers. A change of insulator was 1.31 eV off (root mean square), where 0.5 was allowed and predicting no change gives 1.28. The values were 1.0 eV off, and the worst, one each of TiO₂ and ZnO, 2.5 eV. Three changes of channel on silica were 0.95 eV off, against 0.57. Six conduction edges by internal photoemission were from 0.4 eV too low to 1.4 eV too high. These figures are from before hydrogen was tethered to the anions in the melt. The channel's gap, which the barrier for electrons subtracts, is unchecked, as are the density, the permittivity and the bonds.", "properties": {}}, "caveats": ["The barriers rest on the dipoles of the film's faces, which the potential and the assumed amount of hydrogen set, and the standard errors leave that out. The potential feels no long-range field, and nothing keeps a film unpolarised. So a stack's barriers are for the film's middle, between faces whose own can differ by 2 eV. An insulator that is grown on a sheet may meet it quite differently, and its screening of the sheet's gap isn't included.", "A stack has a gap if r²SCAN gives it over 0.3 eV at its one k-point. The others are averaged in, and the mean is unsound if they are the majority.", "By our own rule, a cell is partly crystallised if its cations' strongest Bragg peak is over half a perfect crystal's. Glassy ones have 0.15 to 0.4 of it, and some lie between.", "The hybrid's gaps of these glasses can miss those of real films by about 2 eV either way. Silica's is 9.9 eV against a measured 8.9 (Afanas'ev and Stesmans, 2000).", "The quick quench leaves defects in some films, such as molecules of water, or silicon with under four anions."], "against_photoemission": "This very pair wasn't compared. In the check's SiO₂ on monolayer MoS₂, the insulator's conduction edge over the channel's valence edge is 1.41 eV above one group's measured value. In the check's SiO₂ on multilayer MoS₂, the insulator's conduction edge over the channel's valence edge is 0.97 eV above one group's measured value. This design may miss by another amount.", "this_stack": {"electron_barrier_ev": 3.421, "hole_barrier_ev": 3.392, "r2scan_gap_at_one_k_point_ev": 2.141}, "mean_of_all_stacks": {"electron_barrier_ev": 2.503, "hole_barrier_ev": 4.311, "percent_with_a_gap": 100.0}, "partly_crystallised": false, "strongest_bragg_peak_of_the_cations": 0.245, "closest_pair_across_without_hydrogen": {"atoms": "S–O", "angstrom": 3.07}, "hydrogens_on_no_anion": 0, "oxygens_with_two_or_more_hydrogens": 1, "silicons_with_under_four_anions": 0, "quench_ps": 13.8, "structure_from_learned_potential": {"lattice_angstrom": [[11.0, 0.0, 0.0], [-5.5, 9.526, 0.0], [0.0, 0.0, 28.103]], "sites_fractional": [["Mo", 0.1607, 0.6673, 0.0571], ["S", 0.8282, 0.3341, 0.0018], ["S", 0.8275, 0.3343, 0.1124], ["Mo", 0.329, 0.0016, 0.0561], ["S", 0.9945, 0.6664, 0.0014], ["S", 0.9942, 0.6688, 0.1118], ["Mo", 0.1616, 0.17, 0.056], ["S", 0.8273, 0.8347, 0.001], ["S", 0.8295, 0.8355, 0.1119], ["Mo", 0.3286, 0.501, 0.0571], ["S", 0.9944, 0.1687, 0.0012], ["S", 0.9954, 0.1677, 0.112], ["Mo", 0.4954, 0.8345, 0.0571], ["S", 0.1601, 0.4994, 0.0025], ["S", 0.1611, 0.5009, 0.1125], ["Mo", 0.4947, 0.3344, 0.0566], ["S", 0.1617, 0.002, 0.0008], ["S", 0.1609, 0.0026, 0.1097], ["Mo", 0.6623, 0.6682, 0.0569], ["S", 0.3294, 0.3363, 0.0012], ["S", 0.3283, 0.3343, 0.112], ["Mo", 0.8291, 0.0015, 0.0566], ["S", 0.4953, 0.6681, 0.0021], ["S", 0.4957, 0.6683, 0.1125], ["Mo", 0.6617, 0.168, 0.0569], ["S", 0.3284, 0.8334, 0.0015], ["S", 0.328, 0.8353, 0.112], ["Mo", 0.8281, 0.5005, 0.0569], ["S", 0.4961, 0.1686, 0.0012], ["S", 0.4943, 0.1679, 0.1118], ["Mo", 0.9935, 0.8336, 0.0558], ["S", 0.6622, 0.501, 0.0017], ["S", 0.6614, 0.5008, 0.1121], ["Mo", 0.9936, 0.3332, 0.0572], ["S", 0.6617, 0.0011, 0.0016], ["S", 0.6627, 0.002, 0.1121], ["O", 0.1499, 0.0544, 0.7342], ["O", 0.0147, 0.6432, 0.6613], ["O", 0.5275, 0.0356, 0.608], ["O", 0.221, 0.1949, 0.2323], ["O", 0.7444, 0.2403, 0.6174], ["Si", 0.087, 0.9041, 0.5898], ["O", 0.714, 0.6357, 0.8172], ["O", 0.0408, 0.9357, 0.3843], ["O", 0.6394, 0.3346, 0.7758], ["O", 0.4364, 0.7655, 0.3134], ["Si", 0.9454, 0.5582, 0.3449], ["Si", 0.2167, 0.0279, 0.7817], ["Si", 0.4321, 0.0817, 0.3224], ["Si", 0.1162, 0.1748, 0.7166], ["Si", 0.2956, 0.4373, 0.7781], ["O", 0.793, 0.8377, 0.6893], ["O", 0.1714, 0.2902, 0.759], ["Si", 0.7239, 0.2459, 0.476], ["O", 0.1078, 0.9762, 0.2947], ["O", 0.7162, 0.7306, 0.5209], ["O", 0.3714, 0.6991, 0.4497], ["O", 0.9154, 0.8724, 0.7887], ["Si", 0.7119, 0.0016, 0.4285], ["O", 0.0864, 0.8035, 0.5481], ["O", 0.1164, 0.609, 0.7528], ["O", 0.3318, 0.2025, 0.4997], ["Zn", 0.3396, 0.616, 0.5802], ["Si", 0.6431, 0.3092, 0.7175], ["Si", 0.6801, 0.6138, 0.4812], ["O", 0.5793, 0.668, 0.2702], ["Si", 0.1188, 0.8981, 0.343], ["Si", 0.212, 0.5868, 0.7128], ["Zn", 0.1638, 0.5486, 0.2776], ["O", 0.9328, 0.8591, 0.6105], ["O", 0.0493, 0.3028, 0.6011], ["O", 0.8277, 0.6289, 0.4665], ["O", 0.6217, 0.939, 0.3806], ["O", 0.5336, 0.4109, 0.2912], ["O", 0.6128, 0.4688, 0.3837], ["Si", 0.867, 0.7066, 0.7903], ["Si", 0.3219, 0.6227, 0.8514], ["O", 0.2243, 0.5857, 0.5226], ["Si", 0.2501, 0.5479, 0.4688], ["Si", 0.7941, 0.9763, 0.708], ["O", 0.1019, 0.1901, 0.4143], ["O", 0.5016, 0.3231, 0.7096], ["O", 0.1241, 0.4493, 0.6804], ["O", 0.5733, 0.2371, 0.4669], ["O", 0.5373, 0.0266, 0.3073], ["Si", 0.5004, 0.2908, 0.5059], ["Si", 0.6725, 0.8186, 0.5554], ["O", 0.1493, 0.0394, 0.8329], ["O", 0.03, 0.4907, 0.3223], ["Si", 0.1392, 0.7184, 0.7953], ["O", 0.1185, 0.6609, 0.2312], ["O", 0.4845, 0.6805, 0.8361], ["O", 0.736, 0.9514, 0.7622], ["Si", 0.4799, 0.3126, 0.768], ["O", 0.8465, 0.9772, 0.4296], ["O", 0.3088, 0.4355, 0.4643], ["Si", 0.1759, 0.7249, 0.5308], ["O", 0.0774, 0.6552, 0.4822], ["O", 0.9408, 0.1162, 0.821], ["O", 0.613, 0.6269, 0.9032], ["O", 0.7904, 0.4174, 0.694], ["Si", 0.8639, 0.5842, 0.6862], ["Si", 0.6248, 0.1776, 0.5745], ["O", 0.3238, 0.481, 0.62], ["O", 0.2464, 0.7102, 0.8335], ["Si", 0.5795, 0.9158, 0.3251], ["Si", 0.9259, 0.5606, 0.4581], ["O", 0.375, 0.1073, 0.2727], ["O", 0.19, 0.2481, 0.6676], ["O", 0.9501, 0.109, 0.7086], ["O", 0.6039, 0.1534, 0.7006], ["Si", 0.1458, 0.3078, 0.4552], ["Si", 0.0112, 0.0195, 0.4253], ["O", 0.4569, 0.5736, 0.357], ["O", 0.0326, 0.7306, 0.3334], ["O", 0.7808, 0.9805, 0.5536], ["O", 0.8529, 0.8019, 0.2596], ["O", 0.3296, 0.5663, 0.7418], ["O", 0.7668, 0.613, 0.6499], ["O", 0.2766, 0.7293, 0.6793], ["O", 0.1811, 0.9306, 0.2131], ["O", 0.8454, 0.4059, 0.482], ["O", 0.9399, 0.5478, 0.402], ["O", 0.2044, 0.6958, 0.5902], ["O", 0.714, 0.9247, 0.2978], ["O", 0.5046, 0.7677, 0.5407], ["Si", 0.4431, 0.6226, 0.3038], ["Zn", 0.3639, 0.3521, 0.2622], ["Si", 0.1664, 0.116, 0.513], ["O", 0.8638, 0.6529, 0.7369], ["O", 0.2895, 0.9679, 0.3519], ["O", 0.1442, 0.0594, 0.5669], ["O", 0.9862, 0.6825, 0.8172], ["Si", 0.6437, 0.1037, 0.6521], ["Si", 0.2202, 0.0583, 0.2513], ["O", 0.7664, 0.168, 0.4358], ["Si", 0.1728, 0.7454, 0.6416], ["Si", 0.6354, 0.6989, 0.8511], ["O", 0.4337, 0.4214, 0.7872], ["O", 0.0971, 0.4256, 0.4462], ["Si", 0.8351, 0.9563, 0.8067], ["Si", 0.4492, 0.8161, 0.4921], ["O", 0.3085, 0.5049, 0.2748], ["Si", 0.1717, 0.3698, 0.6396], ["O", 0.7078, 0.1713, 0.5278], ["O", 0.7044, 0.0054, 0.6685], ["O", 0.2112, 0.879, 0.7761], ["O", 0.1005, 0.221, 0.506], ["O", 0.5345, 0.226, 0.3498], ["Si", 0.6053, 0.6108, 0.3818], ["Si", 0.6165, 0.3921, 0.3343], ["Si", 0.7283, 0.7835, 0.2934], ["O", 0.3145, 0.6209, 0.9091], ["O", 0.3768, 0.1554, 0.7868], ["O", 0.334, 0.854, 0.5124], ["O", 0.7299, 0.7301, 0.348], ["Si", 0.7859, 0.7649, 0.6388], ["O", 0.0753, 0.9936, 0.4741], ["O", 0.7856, 0.4705, 0.3231], ["O", 0.6184, 0.6605, 0.4363], ["O", 0.2412, 0.4665, 0.8282], ["O", 0.54, 0.2557, 0.5588], ["O", 0.6562, 0.7525, 0.6083], ["O", 0.5972, 0.9308, 0.4706], ["O", 0.1848, 0.8975, 0.6328], ["Zn", 0.9153, 0.1466, 0.5757], ["O", 0.5682, 0.4584, 0.5008], ["O", 0.7383, 0.8681, 0.8515], ["H", 0.9481, 0.8701, 0.2695], ["H", 0.1766, 0.9527, 0.18], ["H", 0.026, 0.6428, 0.2403], ["H", 0.1688, 0.7623, 0.2242], ["H", 0.6796, 0.5996, 0.913], ["H", 0.2395, 0.6312, 0.9222], ["H", 0.2236, 0.095, 0.8549], ["H", 0.0331, 0.1351, 0.8304]]}, "structure_after_r2scan": {"lattice_angstrom": [[11.0, 0.0, 0.0], [-5.5, 9.526, 0.0], [0.0, 0.0, 28.103]], "sites_fractional": [["Mo", 0.1492, 0.6744, 0.0588], ["S", 0.8157, 0.3405, 0.0033], ["S", 0.8156, 0.34, 0.1146], ["Mo", 0.3166, 0.0073, 0.058], ["S", 0.9822, 0.673, 0.003], ["S", 0.9827, 0.6748, 0.1143], ["Mo", 0.1496, 0.1758, 0.058], ["S", 0.815, 0.8401, 0.0027], ["S", 0.8165, 0.8409, 0.1141], ["Mo", 0.317, 0.508, 0.0586], ["S", 0.9821, 0.1745, 0.0028], ["S", 0.983, 0.1738, 0.1141], ["Mo", 0.483, 0.8403, 0.0587], ["S", 0.1485, 0.5069, 0.0038], ["S", 0.1496, 0.5074, 0.1143], ["Mo", 0.4822, 0.3402, 0.0586], ["S", 0.1492, 0.0077, 0.0025], ["S", 0.1488, 0.0083, 0.1123], ["Mo", 0.6495, 0.6742, 0.0588], ["S", 0.317, 0.3422, 0.0026], ["S", 0.316, 0.341, 0.1141], ["Mo", 0.8163, 0.0073, 0.0584], ["S", 0.4839, 0.6745, 0.0032], ["S", 0.483, 0.6741, 0.1145], ["Mo", 0.6491, 0.1738, 0.0588], ["S", 0.3163, 0.8399, 0.0029], ["S", 0.3164, 0.8411, 0.1141], ["Mo", 0.8162, 0.507, 0.0591], ["S", 0.4833, 0.1742, 0.0029], ["S", 0.4817, 0.1733, 0.1142], ["Mo", 0.9816, 0.84, 0.058], ["S", 0.6501, 0.5072, 0.0036], ["S", 0.6487, 0.5067, 0.1144], ["Mo", 0.9819, 0.3401, 0.0589], ["S", 0.6492, 0.0072, 0.0031], ["S", 0.6499, 0.0071, 0.1142], ["O", 0.1417, 0.0501, 0.7332], ["O", 0.0177, 0.6415, 0.6603], ["O", 0.5275, 0.0339, 0.6072], ["O", 0.2253, 0.1928, 0.232], ["O", 0.7516, 0.2296, 0.6165], ["Si", 0.0901, 0.903, 0.5885], ["O", 0.7143, 0.6298, 0.8162], ["O", 0.0438, 0.9349, 0.3841], ["O", 0.6385, 0.332, 0.7737], ["O", 0.4406, 0.7643, 0.3132], ["Si", 0.9483, 0.5583, 0.3447], ["Si", 0.2142, 0.0257, 0.7796], ["Si", 0.4361, 0.0814, 0.3232], ["Si", 0.1111, 0.1728, 0.7157], ["Si", 0.296, 0.4357, 0.7765], ["O", 0.8026, 0.8387, 0.6881], ["O", 0.1701, 0.2891, 0.7577], ["Si", 0.728, 0.2476, 0.4754], ["O", 0.1128, 0.9753, 0.2947], ["O", 0.7264, 0.7393, 0.5205], ["O", 0.3782, 0.7004, 0.449], ["O", 0.9186, 0.8669, 0.7889], ["Si", 0.7166, 0.002, 0.4283], ["O", 0.0928, 0.8046, 0.5467], ["O", 0.1182, 0.6078, 0.7515], ["O", 0.3389, 0.2061, 0.5015], ["Zn", 0.3426, 0.6138, 0.5797], ["Si", 0.6456, 0.3081, 0.7156], ["Si", 0.687, 0.6176, 0.4821], ["O", 0.5848, 0.6674, 0.2706], ["Si", 0.1229, 0.8974, 0.3431], ["Si", 0.214, 0.5863, 0.7116], ["Zn", 0.168, 0.5436, 0.2784], ["O", 0.9343, 0.8532, 0.6083], ["O", 0.0559, 0.3081, 0.5985], ["O", 0.8322, 0.6275, 0.4676], ["O", 0.6245, 0.935, 0.3811], ["O", 0.5354, 0.4102, 0.292], ["O", 0.617, 0.4687, 0.3841], ["Si", 0.8683, 0.7006, 0.79], ["Si", 0.3244, 0.6214, 0.8504], ["O", 0.2307, 0.5858, 0.5216], ["Si", 0.2577, 0.5484, 0.4679], ["Si", 0.7929, 0.9705, 0.7079], ["O", 0.11, 0.1914, 0.4131], ["O", 0.506, 0.3248, 0.7065], ["O", 0.1248, 0.4487, 0.6794], ["O", 0.5795, 0.2439, 0.4673], ["O", 0.5417, 0.0264, 0.3083], ["Si", 0.5075, 0.2961, 0.5073], ["Si", 0.6759, 0.819, 0.5563], ["O", 0.1536, 0.0422, 0.8316], ["O", 0.0328, 0.4904, 0.3221], ["Si", 0.1406, 0.7162, 0.7944], ["O", 0.1272, 0.6539, 0.229], ["O", 0.4871, 0.6793, 0.8352], ["O", 0.7354, 0.9406, 0.7622], ["Si", 0.48, 0.3109, 0.7648], ["O", 0.8536, 0.9815, 0.4298], ["O", 0.3169, 0.4366, 0.4634], ["Si", 0.1821, 0.7254, 0.5299], ["O", 0.0833, 0.6554, 0.4814], ["O", 0.941, 0.1096, 0.8201], ["O", 0.6103, 0.6171, 0.902], ["O", 0.7941, 0.4142, 0.6924], ["Si", 0.8671, 0.5815, 0.6854], ["Si", 0.6292, 0.1751, 0.5741], ["O", 0.3279, 0.4815, 0.6206], ["O", 0.25, 0.7096, 0.832], ["Si", 0.5831, 0.9146, 0.3255], ["Si", 0.9309, 0.5603, 0.458], ["O", 0.3798, 0.1069, 0.2733], ["O", 0.1854, 0.2443, 0.6665], ["O", 0.9447, 0.1104, 0.7084], ["O", 0.6049, 0.1517, 0.6989], ["Si", 0.1536, 0.3095, 0.4539], ["Si", 0.0176, 0.0213, 0.425], ["O", 0.462, 0.5741, 0.3577], ["O", 0.0366, 0.7303, 0.3333], ["O", 0.7789, 0.9821, 0.5576], ["O", 0.858, 0.8023, 0.2603], ["O", 0.3318, 0.5655, 0.7403], ["O", 0.7688, 0.6094, 0.6494], ["O", 0.2797, 0.729, 0.6783], ["O", 0.1889, 0.9292, 0.2135], ["O", 0.8535, 0.4055, 0.4822], ["O", 0.9419, 0.5471, 0.4018], ["O", 0.2076, 0.6942, 0.5893], ["O", 0.7177, 0.9245, 0.2979], ["O", 0.508, 0.7651, 0.5407], ["Si", 0.4485, 0.6216, 0.3042], ["Zn", 0.3662, 0.3489, 0.2627], ["Si", 0.1721, 0.1188, 0.5132], ["O", 0.8661, 0.6481, 0.7364], ["O", 0.2934, 0.9673, 0.3524], ["O", 0.1463, 0.0591, 0.5666], ["O", 0.9873, 0.6764, 0.817], ["Si", 0.643, 0.096, 0.6516], ["Si", 0.2254, 0.0568, 0.2514], ["O", 0.7659, 0.1677, 0.4347], ["Si", 0.1755, 0.7444, 0.6406], ["Si", 0.636, 0.6929, 0.8505], ["O", 0.4338, 0.4187, 0.785], ["O", 0.1054, 0.4275, 0.4445], ["Si", 0.836, 0.9487, 0.8066], ["Si", 0.4555, 0.8158, 0.4919], ["O", 0.3139, 0.5026, 0.2755], ["Si", 0.1738, 0.3702, 0.6387], ["O", 0.7107, 0.1699, 0.5269], ["O", 0.6951, 0.9922, 0.6696], ["O", 0.2077, 0.8762, 0.7748], ["O", 0.1066, 0.2233, 0.5047], ["O", 0.5377, 0.226, 0.3505], ["Si", 0.6104, 0.6112, 0.3824], ["Si", 0.62, 0.3918, 0.3346], ["Si", 0.7332, 0.7839, 0.2939], ["O", 0.3169, 0.6175, 0.9079], ["O", 0.3751, 0.1525, 0.7818], ["O", 0.3406, 0.8548, 0.5117], ["O", 0.7345, 0.7306, 0.3486], ["Si", 0.7899, 0.762, 0.638], ["O", 0.0834, 0.997, 0.4737], ["O", 0.7886, 0.4709, 0.3228], ["O", 0.6244, 0.6618, 0.4368], ["O", 0.2432, 0.4656, 0.8267], ["O", 0.5498, 0.2597, 0.5596], ["O", 0.6578, 0.747, 0.6082], ["O", 0.6052, 0.9301, 0.4714], ["O", 0.1874, 0.8965, 0.6318], ["Zn", 0.9105, 0.1527, 0.5771], ["O", 0.5739, 0.464, 0.5032], ["O", 0.7417, 0.8615, 0.852], ["H", 0.9538, 0.8684, 0.2702], ["H", 0.1777, 0.9487, 0.1807], ["H", 0.0306, 0.6309, 0.2334], ["H", 0.1764, 0.7561, 0.2235], ["H", 0.6697, 0.5796, 0.9102], ["H", 0.233, 0.6079, 0.922], ["H", 0.2296, 0.0969, 0.8532], ["H", 0.0332, 0.129, 0.8299]]}, "definitions": "The barrier for holes is the channel's valence edge less the insulator's, and that for electrons is the insulator's conduction edge less the channel's. By our own rule, the glass's valence edge passes over one filled level for every 20 anions, which in oxides usually puts it 0.2 to 0.7 eV under the highest, and with nitrogen can put it further. Its conduction edge passes over up to as many empty levels that are spread over fewer than ten atoms.", "run_times": ["r²SCAN and HSE06 on the channel in our DFT code, 2 runs (3 to 12 atoms): 8 to 30 s each on 16 vCPUs (AMD EPYC, Intel Xeon).", "melt, quench and vibrations of the glass with PET-MAD, 6 runs (116 atoms): 1,247 to 2,965 s each on 4 vCPUs (AMD EPYC, Intel Xeon).", "r²SCAN relaxation of the glass in our DFT code, 6 runs (116 atoms): 167 to 259 s each on 16 vCPUs (AMD EPYC, Intel Xeon).", "levels of the glass in our DFT code, once with HSE06 and twice with dielectric-dependent PBE0, 6 runs (116 atoms): 216 to 389 s each on 16 vCPUs (AMD EPYC, Intel Xeon).", "melt and quench of the film with PET-MAD, 16 runs (140 atoms): 1,826 to 2,728 s each on 4 vCPUs (AMD EPYC).", "relaxation of the sheet on the film with PET-MAD and D3, 16 runs (176 atoms): 410 to 1,169 s each on 4 vCPUs (AMD EPYC).", "r²SCAN+rVV10 relaxation of the stack in our DFT code, 16 runs (176 atoms): 52 to 173 s each on 16 vCPUs (AMD EPYC, Intel Xeon)."]}